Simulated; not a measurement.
{"reaction": "[Co(CH₂N₅)(H₂O)₅]²⁺ + e⁻ ⇌ [Co(CH₂N₅)(H₂O)₅]⁺", "what": "Reduction of Co(III) with 1 × 5-aminotetrazolate, at a net charge of +2, to Co(II), with no proton", "ligand": {"name": "5-aminotetrazolate", "as_a_neutral_molecule": "CH₃N₅", "SMILES_without_its_movable_protons,_and_with_its_donors_numbered": "Nc1[n-:1][n:2][n:3][n:4]1"}, "about": "An equilibrium in water at 25 °C and infinite dilution, of the sort that decides what wet etches, cleans and polishes dissolve and keep in solution. A complex here has one central atom, and is given in its lowest form found, with whatever number of bound waters that has. Ions and ligands are crossed to fill series, so many of these species would really precipitate, polymerise or react further, or form too slowly to be seen, and none of that is considered.", "series": ["Reduction of M(III) with 1 × 5-aminotetrazolate, at a net charge of +2, to M(II), with no proton", "Reduction of Co(III) with 1 × L, at a net charge of +2, to Co(II), with no proton", "Reduction of Co(III) with n × 5-aminotetrazolate, at a net charge of +3 − n, to Co(II), with no proton", "Reduction of Co(III) with 1 × 5-aminotetrazolate, at a net charge of q, to Co(II), with no proton"], "method": {"solvent": "There are two models of the water, both inside a continuum. The fuller one gives each solute 12 explicit outer waters, beyond any that are bound to its centre. The other has no outer waters. The continuum has no hydrogen bonds, and hydrates small or highly charged ions too weakly, so without outer waters a reaction that neutralises charge is often too favourable by many powers of ten.", "structures": "The learned potential OrbMol-v2, with a cheap continuum and corrections from DFT, searched the number of bound waters, the donors, the protons' places, the shape and the conformation. The lowest forms were then relaxed in B3LYP-D4 by PySCF, in C-PCM water with SMD's radii, with def2-SVP on H to F, def2-TZVP on heavier atoms (less the main groups' f functions), and diffuse functions on N, chalcogens and halogens. They were ranked by their free energy in ωB97M-V, the main method, less 8 kJ/mol for each bound water, which is our estimate of its gain from outer waters. The lowest was given outer waters, as were any close second and any likely form with one or two more bound waters, which may last only among outer ones. The lowest of those was then taken, by that method and the potential's vibrations, or by DFT's own where those were in doubt. It's used in every method. The model with no outer waters uses the form from which that cluster was begun, which needn't be its own lowest. Except under its clusters, a species is described below as it is with no outer waters.", "outer_waters": "The learned potential searched about 250 arrangements of the outer waters on that form, and B3LYP-D4 relaxed the whole of the likeliest cluster in which the solute keeps its protons and ligands. Its vibrations are from one-sided differences of DFT's forces, less the potential's estimate of their anharmonic error. A solute X has the chemical potential of X(H₂O)₁₂, less that of (H₂O)₁₂ at a twelfth of the liquid's concentration. One minimum so stands for the liquid's many arrangements. Bound waters may come off as it relaxes, which leaves more than 12 outer ones, and those further ones are subtracted at water's own chemical potential. The solute's conformation isn't searched again among the waters, so it may keep an inner hydrogen bond that they would really open. A free ligand, or an ion with only water's ligands, usually has the mean of two or three independent searches. Any CCSD(T) value with outer waters is ωB97M-V's, plus what CCSD(T) changes in the reaction without them, in which each proton is for this counted as H₃O⁺ less H₂O. There is none if a species has another form among the waters.", "free_energies": "All methods share the terms for nuclear motion: a rigid rotor with B3LYP-D4's unscaled harmonic vibrations, from differences of its forces, with Grimme's free-rotor entropy for modes under about 100 cm⁻¹. Small imaginary wavenumbers, which waters' nearly free turns often give, count as real. The terms include the spin's multiplicity and the symmetry number, which for a complex and its clusters is that of its donors on the nearest ideal polyhedron, halved if it's chiral and its ligand isn't. A linear complex has the whole molecule's, if that is larger. Other forms, conformers and orbital degeneracy aren't counted. Solutes are at 1 mol/L, and water is the pure liquid.", "stand_ins": "So it searched again, with a closed-shell element standing in for the centre, for the forms of [Co(CH₂N₅)(H₂O)₅]²⁺. DFT relaxed both results with the real element, and the second was taken if it was clearly lower or a new form.", "energies": "Final energies are single points by PySCF, in the def2-TZVPD basis with density fitting, in SMD's continuum of water at 25 °C, with SMD18's radii for Br and I and at least 2 Å for each metal. Elements past Kr have def2's scalar-relativistic core potentials, and there is no other relativity, no spin–orbit coupling and no counterpoise correction. The second continuum is C-PCM, with 1.2 times the van der Waals radii (1.32 Å for H, and at least 2.4 Å for metals) and no surface tensions. The values in a vacuum are on the same structures. There most ions with two or more negative charges don't bind their last electrons, which only the basis holds in. Open shells are unrestricted. Several fillings of the centre's open shell were tried where its levels lie close.", "water": "With outer waters, a water molecule's chemical potential is the step from (H₂O)₁₂ to (H₂O)₁₃, by the means of about 16 searches of each. Without them, it's that of one molecule in the continuum, at 55.34 mol/L.", "protons": "With outer waters, the proton's chemical potential is calculated, as the step from (H₂O)₁₂ to H⁺(H₂O)₁₂. Without them it isn't calculated: its hydration free energy is −1112.5 kJ/mol, which Tissandier and colleagues derived from measurements (as given by Kelly, Cramer and Truhlar, J. Phys. Chem. B 111, 408).", "electrons": "The electron is at the standard hydrogen electrode, with H₂ gas at 1 bar calculated in the same method.", "properties": "Charges, spins and Wiberg's bond orders are of ωB97M-V's orbitals in SMD, in intrinsic atomic orbitals that are built on the free atoms' Hartree–Fock orbitals. The frontier levels are that calculation's too, where the lowest empty one is often a diffuse state, and the dipole is about the centre of mass.", "tests": "Of 464 species that were searched again with twice the starts, 13 came out over 14 kJ/mol lower with outer waters, which is 2.5 powers of ten in a constant, and 13 as much higher. The largest fall was 25 kJ/mol. Of 925 searches of outer waters on ions that had several, 1 ended over 25 kJ/mol above their middle one, or the lower of two. Such a stray is left out, but wouldn't be noticed in a complex with a ligand, which nearly always has only one. In 189 reactions with no outer waters, ωB97M-V/def2-QZVPPD was 2.9 kJ/mol from the main method on average (4.2% of their free energies' mean size). In 189 reactions with no outer waters, ωB97M-V by Psi4 was 0.9 kJ/mol from the main method on average (1.3% of their free energies' mean size).", "runs": "The runs below include those on rival forms, whose warnings needn't apply to the forms that are used."}, "doubts": ["Some of these results are doubtful; see the notes after them."], "results": [{"model": "with 12 outer waters", "equation": "[Co(CH₂N₅)(H₂O)₅]²⁺ + e⁻ ⇌ [Co(CH₂N₅)(H₂O)₅]⁺", "known_error": "Against 76 potentials that were measured, or follow from measured constants, ωB97M-V's values with 12 outer waters were 0.20 V off on average (34% of their mean size), with a mean error of +0.12. The other methods' average misses were: PBE0-D3(BJ) 0.19, r²SCAN-D4 0.31, CCSD(T) 0.08 (on 12). Between like-charged cases that differ only in the ion or the ligand, the 104 changes were off by 35% of their measured mean size, and 96% of the 83 of 0.2 V or more had the right sign. Within one oxidation state, the 46 changes were off by 14% of their measured mean size, and 100% of the 35 of 0.2 V or more had the right sign. The check of ωB97M-V, whose marks were 0.3 V, 50% and 85%, was passed. For the 13 with this case's charges, the mean error was +0.08, with a standard deviation of 0.17. For the 7 with this ion, the mean error was +0.07, with a standard deviation of 0.13. Too few have this ligand to give an error for those.", "scatter": "Independent searches of one solute's outer waters scatter by about 6 kJ/mol, which here is a standard deviation of about 0.08 in the value.", "standard potential against the hydrogen electrode, in V": {"ωB97M-V": 1.58, "PBE0-D3(BJ)": 1.57, "r²SCAN-D4": 1.42}, "agreement": "The 3 methods agree in sign, and span 0.16, or 10% of ωB97M-V's value. They share the structures and the model of the water, whose errors aren't in that spread."}, {"model": "with no outer waters", "equation": "[Co(CH₂N₅)(H₂O)₅]²⁺ + e⁻ ⇌ [Co(CH₂N₅)(H₂O)₅]⁺", "known_error": "Against 76 potentials that were measured, or follow from measured constants, ωB97M-V's values with no outer waters were 0.47 V off on average (83% of their mean size), with a mean error of +0.43. The other methods' average misses were: PBE0-D3(BJ) 0.36, r²SCAN-D4 0.27, LC-ωPBE-D3(BJ) 0.44, CCSD(T) 0.29 (on 12). Between like-charged cases that differ only in the ion or the ligand, the 104 changes were off by 29% of their measured mean size, and 99% of the 83 of 0.2 V or more had the right sign. Within one oxidation state, the 46 changes were off by 18% of their measured mean size, and 100% of the 35 of 0.2 V or more had the right sign. The check of ωB97M-V, whose marks were 0.3 V, 50% and 85%, was missed. For the 13 with this case's charges, the mean error was +0.54, with a standard deviation of 0.17. For the 7 with this ion, the mean error was +0.54, with a standard deviation of 0.31. Too few have this ligand to give an error for those.", "standard potential against the hydrogen electrode, in V": {"ωB97M-V": 1.62, "PBE0-D3(BJ)": 1.45, "r²SCAN-D4": 1.32, "LC-ωPBE-D3(BJ)": 1.54}, "agreement": "The 4 methods agree in sign, and span 0.30, or 19% of ωB97M-V's value. They share the structures and the model of the water, whose errors aren't in that spread.", "in_another_continuum": {"ωB97M-V in C-PCM": 1.81}}], "free_energy's_parts_kJ_per_mol, with H₂ as the reductant": {"ωB97M-V energy in a vacuum": 416.8, "ωB97M-V SMD solvation": 549.6, "the protons' cited hydration": -1112.5, "B3LYP-D4 nuclear motion, with spin and symmetry": -10.0, "total with no outer waters": -156.2, "ωB97M-V change to the model with outer waters": 4.0, "total with 12 outer waters": -152.2}, "species": [{"species": "[Co(CH₂N₅)(H₂O)₅]²⁺", "spin": "quintet", "spins_tried": ["singlet", "quintet"], "ωB97M-V_⟨S²⟩": 6.016, "coordination_number": 6, "shape": "octahedral", "opposite_each_other": ["H₂O and H₂O", "H₂O and H₂O", "H₂O and ring N (like atom 1) of CH₂N₅"], "bonds_to_the_centre": [{"donor": "ring N (like atom 1) of CH₂N₅", "B3LYP-D4_lengths_Å": [2.127], "ωB97M-V_bond_orders": [0.19]}, {"donor": "H₂O", "B3LYP-D4_lengths_Å": [2.099, 2.107, 2.112, 2.132, 2.169], "ωB97M-V_bond_orders": [0.17, 0.17, 0.16, 0.16, 0.14]}], "ωB97M-V_charges_e": {"Co": 1.43, "CH₂N₅": 0.07, "H₂O, on average": 0.1}, "ωB97M-V_spin_on_the_centre": 2.8, "most_positive_proton": {"on": "O", "ωB97M-V_charge_e": 0.44, "B3LYP-D4_bond_length_Å": 0.972}, "ωB97M-V_levels_eV": {"highest filled": -9.829, "lowest empty": -2.794}, "ωB97M-V_dipole_D": 20.7, "ωB97M-V_SMD_solvation_energy_kJ_per_mol": -954.1, "B3LYP-D4_zero_point_energy_kJ_per_mol": 460.9, "symmetry_number": 4, "searched": {"relaxations by the learned potential": 660, "constitutions ranked by DFT": 63, "forms that DFT began to relax": 27}, "other_forms": [{"form": "[Co(CH₂N₅)(H₂O)₅]²⁺", "spin": "quintet", "shape": "octahedral", "donors": {"ring N (like atom 2) of CH₂N₅": 1, "H₂O": 5}, "free_energy_above_it_with_no_outer_waters_kJ_per_mol": {"ωB97M-V": -1.4, "PBE0-D3(BJ)": -1.5, "r²SCAN-D4": -9.0, "LC-ωPBE-D3(BJ)": -2.1}}, {"form": "[Co(CH₃N₅)(OH)(H₂O)₄]²⁺", "spin": "singlet", "shape": "octahedral", "donors": {"ring N (like atom 1) of CH₃N₅": 1, "H₂O": 4, "OH": 1}, "the_ligands'_movable_protons_are_on": {"ring N (like atom 1)": 1}, "free_energy_above_it_with_no_outer_waters_kJ_per_mol": {"ωB97M-V": 42.6, "PBE0-D3(BJ)": 53.4, "r²SCAN-D4": -20.7, "LC-ωPBE-D3(BJ)": 23.8}}], "B3LYP-D4_harmonic_wavenumbers_cm⁻¹": "97i 36 50 67 84 92 101 120 125 133 143 148 152 163 176 185 209 248 276 286 308 315 331 343 370 393 397 410 436 494 546 554 583 584 588 612 649 747 774 781 958 973 1082 1111 1265 1343 1439 1508 1576 1578 1580 1582 1587 1663 3300 3563 3734 3746 3747 3748 3751 3809 3824 3825 3825 3826", "B3LYP-D4_atoms_Å": "Co 0.000 0.000 0.000; N -2.430 -1.051 -2.429; C -1.817 0.090 -2.648; N -0.818 0.615 -1.864; N -0.477 1.735 -2.423; N -1.239 1.924 -3.543; N -2.062 0.940 -3.695; H -2.118 -1.638 -1.637; H -3.167 -1.369 -3.062; O 0.729 1.936 0.401; O -0.795 -1.990 -0.338; O -1.788 0.414 1.019; O 0.836 -0.552 1.881; O 1.793 -0.514 -0.992; H 1.280 2.034 1.195; H 1.212 2.379 -0.316; H -0.158 -2.612 -0.729; H -1.134 -2.429 0.461; H -2.574 -0.087 0.749; H -1.755 0.357 1.988; H 0.539 -1.404 2.241; H 1.806 -0.580 1.921; H 1.725 -1.126 -1.743; H 2.518 -0.849 -0.440", "forms_compared_with_outer_waters": {"about": "Each is from its own search, and as DFT left it. Their free energies are by ωB97M-V and the learned potential's vibrations, and are unsure by about 10 kJ/mol. ", "forms": [{"form": "[Co(CH₂N₅)(H₂O)₅]²⁺", "spin": "quintet", "shape": "octahedral", "donors": {"ring N (like atom 1) of CH₂N₅": 1, "H₂O": 5}, "free_energy_kJ_per_mol": 0}, {"form": "[Co(CH₂N₅)(H₂O)₅]²⁺", "spin": "quintet", "shape": "octahedral", "donors": {"ring N (like atom 2) of CH₂N₅": 1, "H₂O": 5}, "free_energy_kJ_per_mol": 4}, {"form": "[Co(CH₃N₅)(OH)(H₂O)₄]²⁺", "spin": "singlet", "shape": "octahedral", "donors": {"ring N (like atom 1) of CH₃N₅": 1, "H₂O": 4, "OH": 1}, "the_ligands'_movable_protons_are_on": {"ring N (like atom 1)": 1}, "free_energy_kJ_per_mol": 23}]}, "its_clusters_with_outer_waters": [{"hydrogen_bonds_given_to_the_outer_waters": 10, "hydrogen_bonds_taken_from_them": 3, "ωB97M-V_charge_on_them_e": 0.54, "B3LYP-D4_bonds_to_the_centre_Å": {"ring N (like atom 1) of CH₂N₅": [2.212], "H₂O": [2.059, 2.108, 2.145, 2.155, 2.183]}, "ωB97M-V_chemical_potential_less_that_with_no_outer_waters_kJ_per_mol": -25.6}], "the_first_cluster's_B3LYP-D4_atoms_Å": "Co 0.000 0.000 0.000; N -2.705 -1.031 -1.938; C -2.265 0.162 -2.271; N -1.180 0.782 -1.700; N -1.055 1.907 -2.328; N -2.040 2.019 -3.271; N -2.790 0.968 -3.249; H -2.172 -1.581 -1.222; H -3.516 -1.425 -2.420; O 0.919 1.903 0.368; O -0.926 -1.974 -0.106; O -1.719 0.458 1.130; O 1.174 -0.743 1.647; O 1.338 -0.684 -1.407; H 1.763 1.774 0.869; H 1.153 2.453 -0.421; H -0.256 -2.655 -0.363; H -1.291 -2.198 0.787; H -1.975 -0.291 1.717; H -1.598 1.264 1.682; H 0.710 -0.878 2.516; H 1.909 -0.108 1.835; H 2.091 -0.127 -1.756; H 1.581 -1.631 -1.393; O -0.424 1.497 4.752; H -0.508 2.005 3.910; H 0.335 1.888 5.211; O -4.318 -3.153 3.279; H -4.200 -4.078 3.550; H -4.706 -2.721 4.056; O 3.227 0.975 -2.268; H 3.877 0.966 -1.529; H 2.732 1.817 -2.189; O 1.445 3.144 -1.972; H 1.513 4.105 -2.070; H 0.536 2.895 -2.261; O 3.095 1.169 1.772; H 3.855 0.990 1.159; H 3.454 1.617 2.552; O 4.921 0.569 -0.105; H 4.988 -0.424 -0.125; H 5.830 0.901 -0.061; O -2.015 -1.959 2.354; H -2.818 -2.390 2.730; H -1.387 -1.797 3.094; O -0.815 2.738 2.331; H -0.139 2.658 1.616; H -1.211 3.617 2.241; O 2.727 -2.967 1.244; H 2.155 -2.191 1.470; H 2.816 -3.487 2.056; O 1.201 -3.432 -0.935; H 1.798 -3.510 -0.153; H 1.255 -4.271 -1.416; O -0.048 -1.075 4.028; H -0.174 -0.147 4.365; H 0.458 -1.547 4.706; O 4.949 -2.126 -0.142; H 4.167 -2.447 0.370; H 4.812 -2.456 -1.043"}, {"species": "[Co(CH₂N₅)(H₂O)₅]⁺", "spin": "quartet", "spins_tried": ["quartet"], "ωB97M-V_⟨S²⟩": 3.755, "coordination_number": 6, "shape": "octahedral", "opposite_each_other": ["H₂O and H₂O", "H₂O and H₂O", "H₂O and ring N (like atom 1) of CH₂N₅"], "bonds_to_the_centre": [{"donor": "ring N (like atom 1) of CH₂N₅", "B3LYP-D4_lengths_Å": [2.071], "ωB97M-V_bond_orders": [0.23]}, {"donor": "H₂O", "B3LYP-D4_lengths_Å": [2.128, 2.139, 2.141, 2.141, 2.164], "ωB97M-V_bond_orders": [0.15, 0.16, 0.15, 0.15, 0.15]}], "ωB97M-V_charges_e": {"Co": 1.41, "CH₂N₅": -0.75, "H₂O, on average": 0.07}, "ωB97M-V_spin_on_the_centre": 2.79, "most_positive_proton": {"on": "O", "ωB97M-V_charge_e": 0.435, "B3LYP-D4_bond_length_Å": 0.971}, "ωB97M-V_levels_eV": {"highest filled": -9.35, "lowest empty": 0.487}, "ωB97M-V_dipole_D": 19.03, "ωB97M-V_SMD_solvation_energy_kJ_per_mol": -404.5, "B3LYP-D4_zero_point_energy_kJ_per_mol": 464.7, "symmetry_number": 4, "searched": {"relaxations by the learned potential": 880, "constitutions ranked by DFT": 121, "forms that DFT began to relax": 25}, "other_forms": [{"form": "[Co(CH₂N₅)(H₂O)₅]⁺", "spin": "quartet", "shape": "octahedral", "donors": {"ring N (like atom 2) of CH₂N₅": 1, "H₂O": 5}, "free_energy_above_it_with_no_outer_waters_kJ_per_mol": {"ωB97M-V": -0.5, "PBE0-D3(BJ)": -2.0, "r²SCAN-D4": -4.1, "LC-ωPBE-D3(BJ)": -1.7}}, {"form": "[Co(CH₂N₅)(H₂O)₄]⁺", "spin": "quartet", "shape": "trigonal bipyramidal", "donors": {"ring N (like atom 1) of CH₂N₅": 1, "H₂O": 4}, "free_energy_above_it_with_no_outer_waters_kJ_per_mol": {"ωB97M-V": 21.4, "PBE0-D3(BJ)": 16.0, "r²SCAN-D4": 21.3, "LC-ωPBE-D3(BJ)": 15.0}}], "B3LYP-D4_harmonic_wavenumbers_cm⁻¹": "31 48 78 92 96 115 118 133 138 142 152 163 165 175 192 208 238 262 288 297 305 311 317 334 372 404 412 413 457 508 536 557 569 584 701 720 737 746 844 861 1056 1135 1151 1163 1193 1306 1474 1545 1580 1582 1585 1588 1598 1603 3348 3494 3552 3586 3749 3751 3752 3798 3799 3825 3828 3829", "B3LYP-D4_atoms_Å": "Co 0.000 0.000 0.000; N -3.100 -1.487 0.706; C -2.235 -1.277 1.779; N -1.077 -0.611 1.660; N -0.518 -0.634 2.883; N -1.292 -1.302 3.687; N -2.387 -1.722 3.028; H -3.519 -0.615 0.372; H -3.847 -2.141 0.942; O 1.138 0.665 -1.671; O 1.177 1.090 1.452; O -1.194 -1.170 -1.334; O -1.368 1.621 -0.289; O 1.402 -1.610 0.163; H 0.663 1.208 -2.320; H 1.946 1.161 -1.460; H 0.929 0.660 2.299; H 2.139 0.987 1.376; H -0.739 -1.940 -1.712; H -1.944 -1.530 -0.797; H -1.210 2.183 -1.066; H -1.447 2.231 0.462; H 2.036 -1.684 -0.568; H 1.937 -1.609 0.973", "forms_compared_with_outer_waters": {"about": "Each is from its own search, and as DFT left it. Their free energies are by ωB97M-V and the learned potential's vibrations, and are unsure by about 10 kJ/mol. ", "forms": [{"form": "[Co(CH₂N₅)(H₂O)₅]⁺", "spin": "quartet", "shape": "octahedral", "donors": {"ring N (like atom 1) of CH₂N₅": 1, "H₂O": 5}, "free_energy_kJ_per_mol": 0}, {"form": "[Co(CH₂N₅)(H₂O)₅]⁺", "spin": "quartet", "shape": "octahedral", "donors": {"ring N (like atom 2) of CH₂N₅": 1, "H₂O": 5}, "free_energy_kJ_per_mol": 10}]}, "its_clusters_with_outer_waters": [{"hydrogen_bonds_given_to_the_outer_waters": 9, "hydrogen_bonds_taken_from_them": 6, "ωB97M-V_charge_on_them_e": 0.26, "B3LYP-D4_bonds_to_the_centre_Å": {"ring N (like atom 1) of CH₂N₅": [2.098], "H₂O": [2.085, 2.136, 2.158, 2.178, 2.201]}, "ωB97M-V_chemical_potential_less_that_with_no_outer_waters_kJ_per_mol": -28.7}], "the_first_cluster's_B3LYP-D4_atoms_Å": "Co 0.000 0.000 0.000; N -3.043 -1.509 0.760; C -1.978 -1.862 1.552; N -0.718 -1.431 1.355; N 0.017 -2.037 2.299; N -0.745 -2.795 3.023; N -2.014 -2.711 2.586; H -3.034 -0.517 0.509; H -3.944 -1.820 1.117; O 0.705 1.438 -1.447; O 1.059 1.016 1.481; O -1.167 -0.905 -1.632; O -1.790 1.084 0.428; O 1.759 -1.187 -0.489; H 0.039 1.583 -2.155; H 0.918 2.334 -1.057; H 0.921 0.864 2.443; H 1.988 1.303 1.328; H -0.631 -1.649 -2.022; H -1.967 -1.323 -1.265; H -2.013 1.842 -0.163; H -1.781 1.456 1.345; H 2.427 -0.648 -0.974; H 2.211 -1.489 0.342; O -1.605 2.214 2.891; H -2.392 2.315 3.446; H -0.946 1.713 3.433; O 1.471 3.750 -0.337; H 0.734 3.944 0.291; H 2.193 3.357 0.191; O -0.857 4.254 1.048; H -1.387 3.971 0.277; H -1.074 3.599 1.746; O -4.136 -4.074 3.748; H -4.453 -3.510 4.468; H -3.377 -3.570 3.347; O -2.310 3.214 -1.234; H -3.250 3.432 -1.322; H -2.082 2.689 -2.036; O 3.474 2.001 0.696; H 4.314 1.998 1.179; H 3.643 1.544 -0.159; O -1.462 1.405 -3.124; H -1.525 0.489 -2.768; H -1.478 1.333 -4.089; O 0.550 -2.848 -2.317; H 0.989 -2.795 -3.180; H 1.158 -2.396 -1.685; O 3.299 0.692 -1.733; H 2.407 1.065 -1.923; H 3.785 0.676 -2.571; O 2.733 -1.964 1.920; H 1.782 -1.982 2.218; H 3.121 -1.192 2.359; O 0.399 0.815 4.140; H 0.916 1.371 4.743; H 0.203 -0.016 4.644; O -0.200 -1.488 5.517; H 0.551 -1.839 6.021; H -0.354 -2.144 4.802"}], "notes_on_the_results": {"doubts": ["[Co(CH₂N₅)(H₂O)₅]²⁺: Its CH₂N₅ has a spin population of 1.0 in ωB97M-V, and so is largely a radical. The centre's oxidation state is only formal.", "[Co(CH₂N₅)(H₂O)₅]²⁺: In a cluster with outer waters: Its CH₂N₅ has a spin population of 1.0 in ωB97M-V, and so is largely a radical. The centre's oxidation state is only formal."]}, "run_times": ["a search by a learned potential (OrbMol-v2, with a cheap continuum), with single points and forces by B3LYP-D4 in C-PCM water in PySCF, 4 runs (24 to 27 atoms): 637 to 1,481 s each on 16 vCPUs (AMD EPYC, Intel Xeon).", "relaxation of the likeliest forms by B3LYP-D4 in C-PCM water, in PySCF, 2 runs (24 atoms): 1,643 to 1,843 s each on 8 vCPUs (AMD EPYC, Intel Xeon).", "a search by a learned potential (OrbMol-v2, with a cheap continuum and a closed-shell stand-in for the centre), with single points and forces by B3LYP-D4 in C-PCM water in PySCF (24 atoms): 1,576 s on 16 vCPUs (AMD EPYC).", "relaxation of the likeliest forms by B3LYP-D4 in C-PCM water, in PySCF, 6 runs (24 to 27 atoms): 431 to 3,541 s each on 16 vCPUs (AMD EPYC, Intel Xeon).", "a search by a learned potential (OrbMol-v2, with a cheap continuum), with single points by B3LYP-D4 in C-PCM water in PySCF (3 atoms): 18 s on 8 vCPUs (AMD EPYC).", "relaxation of the likeliest forms by B3LYP-D4 in C-PCM water, in PySCF (3 atoms): 17 s on 4 vCPUs (AMD EPYC).", "vibrations by B3LYP-D4 in C-PCM water, in PySCF, 2 runs (2 to 3 atoms): 5 to 7 s each on 4 vCPUs (AMD EPYC).", "def2-TZVPD single points in PySCF, in four functionals in SMD water, and in ωB97M-V also in C-PCM and a vacuum, 20 runs (2 to 24 atoms): 5 to 1,837 s each on 4 vCPUs (AMD EPYC, Intel Xeon).", "vibrations by B3LYP-D4 in C-PCM water, in PySCF, 6 runs (21 to 24 atoms): 749 to 1,335 s each on 16 vCPUs (AMD EPYC).", "a search of outer waters by a learned potential (OrbMol-v2, with a cheap continuum), 5 runs (60 atoms): 1,287 to 1,492 s each on 32 vCPUs (AMD EPYC).", "relaxation with outer waters by B3LYP-D4 in C-PCM water, in PySCF, 5 runs (60 atoms): 1,260 to 3,228 s each on 32 vCPUs (AMD EPYC, Intel Xeon).", "def2-TZVPD single points in PySCF, in three functionals in SMD water, 5 runs (60 atoms): 1,256 to 1,887 s each on 32 vCPUs (AMD EPYC, Intel Xeon).", "vibrations with outer waters by B3LYP-D4 in C-PCM water, in PySCF, 10 runs (60 atoms): 1,572 to 2,780 s each on 32 vCPUs (AMD EPYC, Intel Xeon).", "a search by a learned potential (OrbMol-v2, with a cheap continuum), with single points by B3LYP-D4 in C-PCM water in PySCF, 2 runs (24 to 27 atoms): 1,176 to 1,350 s each on 16 vCPUs (AMD EPYC).", "relaxation by B3LYP-D4 in C-PCM water, in PySCF (2 atoms): 17 s on 4 vCPUs (AMD EPYC)."]}